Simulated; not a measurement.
{"formula": "LiNbO3", "space_group": "R3c", "property": "Bader charges", "method": {"name": "r²SCAN, with Bader's analysis of the density", "program": "our DFT code", "known_error": "In our tests on over 100 crystals, our DFT code's and VASP's mean charges of an element differed by 0.01 e in the median, and by about 0.3 e at most, in perchlorates, where our DFT code's match a calculation with all the electrons."}, "notes": ["A Bader charge is not an oxidation state: in a salt it's usually smaller, and in an alloy it also counts how the atoms share the space.", "Our own script averages the atoms' charges, and gives any maximum of the density on a bond between two like atoms of a non-metal or metalloid to those atoms.", "The remaining notes are on the crystal's structure and ground state.", "In a wide-gap oxide of Ti, V, Nb, Ta, Mo or W, the gap in r²SCAN is typically 0 to 15% below the measured edge of absorption, by our tests."], "values": {"mean_charges_e": {"Li": 0.91, "Nb": 2.87, "O": -1.26}, "mean_basin_volumes_Å3": {"Li": 3.0, "Nb": 9.1, "O": 13.6}}, "structure": {"cell": {"a": 5.138, "c": 13.885}, "sites": [["Li", "6a", 0, 0, 0], ["Nb", "6a", 0, 0, 0.218], ["O", "18b", 0.0448, 0.3436, 0.281]], "relaxed_in": "r²SCAN", "starting_structure": "a calculated one from the Materials Project"}, "ground_state": {"method": "r²SCAN", "program": "our DFT code", "energy_above_hull_meV_per_atom": 0, "magnetic_order": "none"}, "notes_on_the_results": {"notes": ["The remaining notes are on the crystal's structure and ground state.", "The crystal's relaxation began in space group P1 with 50 atoms in the primitive cell, and ended within 0.03 Å of the higher symmetry of space group R3c."]}, "run_times": {"this_property": ["Our DFT code, r²SCAN single point with Bader charges (10 atoms, 432 k-points): 14 s on 4 vCPUs (AMD EPYC)."]}}